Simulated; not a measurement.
{"formula": "RbCuC2", "space_group": "P4/mmm", "property": "effective masses", "method": {"name": "r²SCAN without spin–orbit coupling or phonons, as the bare bands' conductivity masses, averaged over each edge's carriers at 300 K", "program": "The DFT code and BoltzTraP2 26.3.1", "known_error": "In our tests against HSE06 with spin–orbit coupling, r²SCAN's mean masses were 8% off for the electrons of 12 semiconductors and 13% off for the holes of nine, which were mostly too light."}, "notes": ["A carrier's mass is the harmonic mean over directions.", "The distance to the next band is the least at one k-point, among the states within 0.1 eV of the edge.", "Spin–orbit coupling splits a degenerate valence top, and can make the holes' density-of-states mass lighter.", "The remaining notes are on the crystal's structure and ground state.", "A real form can lie above another if it is made at high pressure or temperature. DFT can also misrank two forms, as r²SCAN puts rutile above anatase, and hcp Co above bcc.", "In an intermetallic compound, boride, carbide or silicide of a transition metal, the gap in r²SCAN can be too wide as well as too narrow."], "structure": {"cell": {"a": 4.504, "c": 4.905}, "sites": [["Rb", "1a", 0, 0, 0], ["Cu", "1d", 0.5, 0.5, 0.5], ["C", "2h", 0.5, 0.5, 0.1271]], "relaxed_in": "r²SCAN", "starting_structure": "a measured one from the Crystallography Open Database"}, "values": {"electron_mass_mₑ": 0.53, "electron_masses_by_direction_mₑ": {"in the ab plane": 1.1, "along c": 0.27}, "electron_density_of_states_mass_mₑ": 1.5, "effective_density_of_conduction_states_at_300_K_per_cm3": 4.4e+19, "conduction_bottom_at": "A", "distance_to_the_next_conduction_band_eV": 0.0, "hole_mass_mₑ": 1.1, "hole_masses_by_direction_mₑ": {"in the ab plane": 5.3, "along c": 0.43}, "hole_density_of_states_mass_mₑ": 3.6, "effective_density_of_valence_states_at_300_K_per_cm3": 1.7e+20, "valence_top_at": "Z", "distance_to_the_next_valence_band_eV": 0.0}, "ground_state": {"method": "r²SCAN", "program": "dft", "energy_above_hull_meV_per_atom": 271, "magnetic_order": "none"}, "notes_on_the_results": {"notes": ["Two bands meet at the conduction bottom, to within 5 meV.", "Two bands meet at the valence top, to within 5 meV.", "The remaining notes are on the crystal's structure and ground state.", "Another structure of this formula, a measured one (COD 1536170) in space group P4_2/mmc, lies 7 meV per atom below the crystal."]}, "run_times": {"this_property": ["r²SCAN single point with band energies, 6 runs (4 atoms, 5×5×5 k-mesh): from 11 s (bands at 63 k-points) to 20 s (bands at 320 k-points) on 4 vCPUs (Intel Xeon), summing to 87 s.", "BoltzTraP2, band interpolation and Boltzmann transport (4 atoms, 4 bands, 689 irreducible k-points): 33 s on 4 vCPUs (AMD EPYC).", "Together these used 8.0 vCPU-minutes."]}}